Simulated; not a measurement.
{"fragment": "C2H5", "formula": "C2H5", "covered_by": "Al*, 10 in the cell, or 9.3 a nm²", "face": "RuAl(100)", "about": "Part of a network of reactions for the thermal atomic layer deposition of RuAl on itself. The slab was cut from the crystal at rev-vdW-DF2's lattice (a = 2.993 Å), and is 8.8 Å thick, with its lowest 57% of atoms held and Al outermost. In rev-vdW-DF2 it had the lowest surface energy of 8 endings of 5 low-index faces that aren't polar, each in its smallest cell, at chemical potentials midway between those of the film's equilibria with its two neighbouring solids. In rev-vdW-DF2's tests of this slab with Cl, CO and an adatom, a finer k-mesh than the energies' moved an energy of adsorption by up to 0.02 eV (0.9%), a wider cell (where the site was the same) by 0.02 eV (0.9%), and more held layers by 0.02 eV (1.2%), where the percentages are of those energies' mean size.", "method": "Plane-wave PAW DFT in our DFT code. rev-vdW-DF2 made the structures and vibrations, from starts that learned potentials proposed, and r²SCAN+rVV10, optB88-vdW and RPBE are single points on those structures. optB88-vdW is close kin to rev-vdW-DF2, so their agreement shows little. RPBE has no dispersion, so it binds large fragments too weakly, to the slab and to each other. A star marks what is adsorbed. Energies are electronic, with no zero-point energy unless they say so. PET-MAD ran with D3 dispersion. The slab is Al48Ru36, with its lowest 48 atoms held, in a cell of 1.07 nm² by 27.5 Å, with a dipole correction. Its k-mesh is 2×2 shifted for structures and 3×3 for energies, which are extrapolated from a Gaussian smearing of 0.2 eV. Each energy had a search for lower electronic states. rev-vdW-DF2's also tested for a magnet, and the other methods have spin only where it found one. In a bond or a structure the slab's atoms are marked (s) and the layer's (l), and z is from the slab's highest atom under the layer alone. Atoms count as bonded within 1.22 times the sum of their covalent radii plus 0.1 Å, and hollows of different stacking aren't told apart. Wavenumbers are with the slab held still, so by the reduced mass the stretch of a bond to one of its atoms is too low, by up to about half where that atom is much the lighter. The layer is held still too, so the stretch of a heavy atom's bond to one of its light atoms can be several times too low. The layer serves as the surface. Its atoms stay near their places in the lowest arrangement found in which all touch the slab, and none of the slab's moves by over about 1.8 Å. Each energy is taken against that layer alone. Whatever the equation names is added to the whole layer. Whether such a layer would form, or last at a process's temperature, isn't tested here.", "the_layer_alone_in_rev-vdW-DF2": {"copies_by_their_bonds": {"Al to 4 Al": 10}, "contacts_of_bonding_length_between_copies": {"Al–Al": 17}}, "known_errors": ["Against 9 binding energies of H, O and small molecules on Ru, Rh and Ir, derived from measurements, the mean absolute error was 0.33 eV (29% of the mean size) in rev-vdW-DF2, 0.49 (43%) in r²SCAN+rVV10, 0.33 (29%) in optB88-vdW and 0.29 (25%) in RPBE. In rev-vdW-DF2, all of them were too strong. RPBE's error is mostly that of NH₃ and two alkanes, which it binds too weakly or not at all. In rev-vdW-DF2, 7 differences between them of over 0.2 eV (0.61 on average) were 25% off, and 100% had the right sign. So rev-vdW-DF2 missed our pass mark (0.2 eV and 25%, with differences under 50% off and 85% right in sign). Trends between faces are barely tested. No measured case had a halogen, a precursor or a large ligand, or was on Mo or a compound.", "That check is of clean faces. Among spectators only two values were checked, water's binding among O on Ru and CO's barrier to burning among O on Rh (with 0.44 of a layer, against the measured 0.5), and the mean absolute error was 0.18 eV (20% of the mean size) in rev-vdW-DF2, 0.33 (37%) in r²SCAN+rVV10, 0.18 (21%) in optB88-vdW and 0.27 (30%) in RPBE. These are too few for a pass.", "A lower arrangement may exist. A fragment that is no step's reactant has seldom had such a start.", "Of 161 random states and tops on covered faces, a search twice as long from another seed found one lower by over 0.1 eV for 29 (18%), by 1.12 eV at most, and only a higher one for 25. It found one for 1 of the 2 that had none.", "In 14 random cases with no spin in the narrower cells, VASP's r²SCAN+rVV10 gave the saddles' heights over their two ends within 0.008 eV of this program's on average (1.0% of their mean size), and 0.04 eV at worst."], "search": "The learned potential PET-MAD relaxed 40 starts, and then 16 changes to the lowest. Another learned potential relaxed the lowest again, with more starts. DFT relaxed 5 of the proposed structures.", "reaction": "2 CH4(g) → C2H5* + 1.5 H2(g)", "its_energy_eV": {"covered": {"rev-vdW-DF2": 0.87, "r²SCAN+rVV10": 0.88, "optB88-vdW": 0.83, "RPBE": 1.43, "range": "0.60 eV, 60% of their mean size (0.05 eV without RPBE)", "signs": "agree"}, "clean": {"rev-vdW-DF2": 0.75, "r²SCAN+rVV10": 0.96, "optB88-vdW": 0.67, "RPBE": 1.27}}, "rise_from_the_clean_face_eV": {"rev-vdW-DF2": 0.12, "r²SCAN+rVV10": -0.08, "optB88-vdW": 0.16, "RPBE": 0.17, "range": "0.25 eV, 189% of their mean size (0.24 eV without RPBE)", "signs": "differ"}, "in_rev-vdW-DF2": {"bonded": "C to 1 Al", "bonded_on_the_clean_face": "C to 1 Al", "bonds_to_the_slab_Å": {"C1–Al(l)": [2.01]}, "own_bonds_Å": {"C1–H2": 1.1, "C1–H3": 1.1, "C1–C4": 1.53, "C4–H5": 1.1, "C4–H6": 1.1, "C4–H7": 1.1}, "bader_charge_e": -0.69, "bader_charges_e": {"C1": -0.63, "H2": -0.01, "H3": -0.01, "C4": 0.03, "H5": -0.03, "H6": -0.01, "H7": -0.03}, "work_function_eV": {"the_layer_alone": 4.19, "with_it": 4.15}, "structure_Å": "C1 0.00 0.00 3.88; H2 1.01 -0.08 4.31; H3 -0.46 0.90 4.32; C4 -0.83 -1.24 4.19; H5 -0.37 -2.15 3.77; H6 -0.93 -1.40 5.27; H7 -1.84 -1.17 3.77; Al(l) 0.30 0.45 1.94"}, "run_times": ["a search for a fragment's layers with the learned potential PET-MAD (108 atoms): 731 s on 16 vCPUs (AMD EPYC).", "anneals by molecular dynamics, and relaxations with a learned potential, and not DFT (94 atoms): 96 s on one shared H100.", "relaxations with a learned potential, and not DFT, 2 runs (94 to 101 atoms): 1 to 6 s each on one shared H100.", "rev-vdW-DF2 relaxation of a slab in our DFT code, 9 runs (94 to 101 atoms): 45 to 305 s each on 16 vCPUs (AMD EPYC, Intel Xeon).", "rev-vdW-DF2 single point on a slab in our DFT code, with a search for lower electronic states, 4 runs (94 to 101 atoms): 30 to 841 s each on 16 vCPUs (AMD EPYC, Intel Xeon).", "a search for a fragment's poses with the learned potential PET-MAD (101 atoms): 130 s on 16 vCPUs (AMD EPYC).", "r²SCAN+rVV10 single point on a slab in our DFT code, with a search for lower electronic states, 2 runs (94 to 101 atoms): 106 to 227 s each on 16 vCPUs (AMD EPYC, Intel Xeon).", "optB88-vdW single point on a slab in our DFT code, with a search for lower electronic states, 2 runs (94 to 101 atoms): 35 to 130 s each on 16 vCPUs (AMD EPYC, Intel Xeon).", "RPBE single point on a slab in our DFT code, with a search for lower electronic states, 2 runs (94 to 101 atoms): 41 to 54 s each on 16 vCPUs (AMD EPYC, Intel Xeon).", "rev-vdW-DF2 force constants of an adsorbate by finite differences in our DFT code, 2 runs (101 atoms): 259 to 306 s each on 16 vCPUs (AMD EPYC)."]}